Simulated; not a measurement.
{"series": "Ru(PhEt)(chd)* → Ru(chd)* + PhEt* (PhEt is ethylbenzene, C8H10) (chd is 1,3-cyclohexadiene, C6H8) on Ru(0001)", "what_changes": "the layer that covers the face", "about": "These values are gathered from the members' own records, and the series may have further members that aren't given here. A pair of members is compared in the methods that have both. The methods disagree on it if two put it in opposite orders, each by more than any stated margin, and it's otherwise too close to tell if one is within that margin. Signs are counted likewise. A percentage is null where the mean size is within the margin. Agreement between methods doesn't show that they're right.", "quantities": [{"quantity": "the top above the free molecule, in eV", "methods_and_checks": ["Plane-wave PAW DFT. rev-vdW-DF2 made the structures and vibrations, from starts that learned potentials proposed, and r²SCAN+rVV10, optB88-vdW and RPBE are single points on those structures. optB88-vdW is close kin to rev-vdW-DF2, so their agreement shows little. RPBE has no dispersion, so it binds large fragments too weakly, to the slab and to each other. A star marks what is adsorbed. Energies are electronic, with no zero-point energy unless they say so. PET-MAD ran with D3 dispersion. A covered cell keeps its whole layer, and no barrier to getting through that is counted. Against 15 barriers of small molecules on Ru, Rh, Ir and NiAl, derived from measurements (three are those of functionals that match molecular beams, one of them RPBE), the mean absolute error was 0.41 eV (46% of the mean size) in rev-vdW-DF2, 0.50 (55%) in r²SCAN+rVV10, 0.35 (39%) in optB88-vdW and 0.16 (18%) in RPBE. On average rev-vdW-DF2 put the 7 from the gas 0.56 eV (77%) too low, the 5 splittings on the surface 0.29 eV (31%) too low and the 3 recombinations 0.28 eV (22%) too high. In rev-vdW-DF2, 29 differences between them of over 0.2 eV (0.87 on average) were 58% off, and 86% had the right sign. So rev-vdW-DF2 missed our pass mark (0.2 eV and 25%, with differences under 50% off and 85% right in sign). RPBE met it. Trends between faces are barely tested. No measured case had a halogen, a precursor or a large ligand, or was on Mo or a silicide. That check is of clean faces. Among spectators only two values were checked, water's binding among O on Ru and CO's barrier to burning among O on Rh (with 0.44 of a layer, against the measured 0.5), and the mean absolute error was 0.18 eV (20% of the mean size) in rev-vdW-DF2, 0.33 (37%) in r²SCAN+rVV10, 0.18 (21%) in optB88-vdW and 0.27 (30%) in RPBE. These are too few for a pass."], "members": [{"member": "PhEt*, 1 in the cell, or 0.6 a nm² (PhEt is ethylbenzene, C8H10)", "note": "Its own record lists doubts.", "rev-vdW-DF2": -0.62, "r²SCAN+rVV10": -1.03, "optB88-vdW": -0.65, "RPBE": 2.14}, {"member": "PhEt*, 2 in the cell, or 1.3 a nm² (PhEt is ethylbenzene, C8H10)", "note": "The saddle's mode hardly changes the reacting Ru–C distance, so it's mainly another motion, such as a turn, a slide or an approach to the slab. Its own record lists doubts.", "rev-vdW-DF2": -0.2, "r²SCAN+rVV10": -0.45, "optB88-vdW": -0.31, "RPBE": 2.72}, {"member": "NH*, 6 in the cell, or 3.8 a nm²", "note": "Its own record lists doubts.", "rev-vdW-DF2": -0.16, "r²SCAN+rVV10": -0.52, "optB88-vdW": -0.11, "RPBE": 2.42}, {"member": "O*, 8 in the cell, or 5.0 a nm²", "note": "The saddle's mode hardly changes the reacting Ru–C distance, so it's mainly another motion, such as a turn, a slide or an approach to the slab. Its own record lists doubts.", "rev-vdW-DF2": -0.72, "r²SCAN+rVV10": -1.13, "optB88-vdW": -0.69, "RPBE": 2.03}, {"member": "CO*, 12 in the cell, or 7.5 a nm²", "note": "The saddle's mode hardly changes the reacting Ru–C distance, so it's mainly another motion, such as a turn, a slide or an approach to the slab. Its own record lists doubts.", "rev-vdW-DF2": -0.81, "r²SCAN+rVV10": -1.19, "optB88-vdW": -0.54, "RPBE": 3.38}, {"member": "NH*, 12 in the cell, or 7.5 a nm²", "note": "Its own record lists doubts. ", "rev-vdW-DF2": 0.53, "r²SCAN+rVV10": 0.21, "optB88-vdW": 0.18, "RPBE": 2.57}, {"member": "O*, 12 in the cell, or 7.5 a nm²", "note": "Its own record lists doubts.", "rev-vdW-DF2": 0.12, "r²SCAN+rVV10": -0.13, "optB88-vdW": -0.28, "RPBE": 1.34}], "agreement": {"margin": 0.05, "all methods but RPBE": {"on_each_member's_sign": {"agree": 6, "disagree": 1}, "on_each_pair's_order": {"agree": 15, "disagree": 4, "too_close_to_tell": 2}}, "all methods": {"on_each_member's_sign": {"agree": 1, "disagree": 6}, "on_each_pair's_order": {"agree": 8, "disagree": 12, "too_close_to_tell": 1}}, "r²SCAN+rVV10 against rev-vdW-DF2": {"on_each_member's_sign": {"agree": 6, "disagree": 1}, "on_each_pair's_order": {"agree": 20, "disagree": 0, "too_close_to_tell": 1}, "mean_difference": -0.34, "mean_absolute_difference_as_percent_of_the_mean_size": 75.3, "mean_absolute_difference_in_changes_between_members_as_percent_of_their_mean_size": 14.0}, "optB88-vdW against rev-vdW-DF2": {"on_each_member's_sign": {"agree": 6, "disagree": 1}, "on_each_pair's_order": {"agree": 15, "disagree": 3, "too_close_to_tell": 3}, "mean_difference": -0.0771, "mean_absolute_difference_as_percent_of_the_mean_size": 39.2, "mean_absolute_difference_in_changes_between_members_as_percent_of_their_mean_size": 47.9}, "RPBE against rev-vdW-DF2": {"on_each_member's_sign": {"agree": 2, "disagree": 5}, "on_each_pair's_order": {"agree": 9, "disagree": 11, "too_close_to_tell": 1}, "mean_difference": 2.64, "mean_absolute_difference_as_percent_of_the_mean_size": 584.2, "mean_absolute_difference_in_changes_between_members_as_percent_of_their_mean_size": 176.1}}}]}